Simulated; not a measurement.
{"material": "Cd(0001) on C(110) (diamond structure)", "family": "metal films on covalent crystals", "design": {"metal": "Cd(0001)", "substrate": "diamond(110)"}, "interface": "Cd(0001) on C(110) (diamond structure)", "metal_structure": "hcp", "model": "A clean film on a clean face, at 0 K. It is strained to a common cell with at least six of its atoms to a layer, and never to a smaller one or a multiple of that, even where the two lattices match, so it usually meets the face at many different sites. The work of adhesion is the work to part them, or twice the metal's surface energy if that is less. The contact angle follows from it by the Young–Dupré equation.", "method": "r²SCAN+rVV10 with PAW at 450 eV, in the DFT code. The learned potential PET-MAD searched for the face's reconstruction and the film's placing, and DFT relaxed the lowest that it found, with the ceramic's lower half held and the film's outer layers rigid. There is no dipole correction. Each material's crystal and surface energy, and an insulator's band edges, were calculated once beforehand, and aren't among this design's timed runs.", "check_against_measurements": {"summary": "This method failed its check. The work of adhesion was compared with published wetting, mostly read at second hand. Nearly all is of liquid drops, whose works were divided by 0.78, the median ratio of the liquids' measured tensions to the calculated surface energies. On 27 pairs, changes were 0.65 J/m² off, where 0.45 was allowed and predicting none gives 0.61, and the values were 0.7 J/m² too high on average, perhaps because the measured faces were oxidised. Changes of metal on one crystal were 0.44 off, against 0.70, and changes of crystal 0.92, against 0.36. The angle was not scored, and the height and the barrier are unchecked. Only six of the listed crystals were compared, and no film of Sb, Bi or a compound.", "properties": {}}, "known_limit": "The work to part is the strained film's, while the metal's surface energy is the unstrained one. The contact angle, the cap on the work of adhesion and any interface energy therefore mix the two, and may be biased where the strain changes the film's area by over 5%, as it does in this cell. The size of that bias wasn't calculated.", "work_of_adhesion_J_per_m2": 0.92, "work_to_part_J_per_m2": 1.59, "work_to_part_before_sides_relax_J_per_m2": 2.47, "work_to_part_by_PET_MAD_J_per_m2": 1.14, "given_back_as_sides_relax_J_per_m2": {"film": 0.47, "ceramic": 0.41}, "contact_angle_degrees": 0, "metal_surface_energy_J_per_m2": 0.46, "ceramic_surface_energy_mean_of_both_faces_J_per_m2": 5.98, "first_layer_above_highest_ceramic_atom_angstrom": 2.44, "first_layer_to_nearest_ceramic_atom": {"Cd–C": {"least_angstrom": 2.33, "mean_angstrom": 2.76, "film_atoms": 10, "film_atoms_near_the_least": 6, "near_means_within_angstrom": 0.35}}, "in_the_top_angstrom_of_a_cell_of_the_bare_face": "4 C", "area_angstrom2": 71.6, "film_principal_strains": [-0.0215, -0.0412], "angle_as_laid_between_film_shortest_in_plane_bond_and_face_shortest_repeat_degrees": 0.0, "k_mesh": [5, 2, 1], "electron_barrier_with_HSE06_edges_eV": 4.01, "ceramic_HSE06_gap_on_its_mesh_eV": 5.34, "barrier_range_over_the_middle_atoms_eV": 0.2, "barrier_definition": "The bulk's HSE06 conduction edge, lined up on the electrostatic potential at the slab's middle atoms, less the slab's r²SCAN+rVV10 Fermi level. The range is the span of those atoms' line-ups. That span is between single sites of a thin, relaxed slab, and isn't the mean's error. In 173 test designs the innermost atoms alone moved the mean by at most about 0.25 eV.", "bulk_HSE06_and_r2SCAN_edges_seconds_on_16_CPUs": 7, "structure_relaxed_by_PET_MAD": {"cell_angstrom": [[5.032, 0.0, 0.0], [0.0, 14.232, 0.0], [0.0, 0.0, 29.913]], "elements": ["C", "C", "C", "C", "C", "C", "C", "C", "C", "C", "C", "C", "C", "C", "C", "C", "C", "C", "C", "C", "C", "C", "C", "C", "C", "C", "C", "C", "C", "C", "C", "C", "C", "C", "C", "C", "C", "C", "C", "C", "C", "C", "C", "C", "C", "C", "C", "C", "C", "C", "C", "C", "C", "C", "C", "C", "C", "C", "C", "C", "C", "C", "C", "C", "C", "C", "C", "C", "C", "C", "C", "C", "C", "C", "C", "C", "C", "C", "C", "C", "C", "C", "C", "C", "C", "C", "C", "C", "C", "C", "C", "C", "C", "C", "C", "C", "C", "C", "C", "C", "C", "C", "C", "C", "C", "C", "C", "C", "C", "C", "C", "C", "Cd", "Cd", "Cd", "Cd", "Cd", "Cd", "Cd", "Cd", "Cd", "Cd", "Cd", "Cd", "Cd", "Cd", "Cd", "Cd", "Cd", "Cd", "Cd", "Cd", "Cd", "Cd", "Cd", "Cd", "Cd", "Cd", "Cd", "Cd", "Cd", "Cd", "Cd", "Cd", "Cd", "Cd", "Cd", "Cd", "Cd", "Cd", "Cd", "Cd"], "positions_angstrom": [[3.774, 2.775, 5.503], [3.774, 6.333, 5.503], [3.774, 9.891, 5.503], [3.774, 13.449, 5.503], [1.258, 2.775, 5.503], [1.258, 6.333, 5.503], [1.258, 9.891, 5.503], [1.258, 13.449, 5.503], [2.516, 14.127, 5.5], [2.516, 3.453, 5.5], [2.516, 7.011, 5.5], [2.516, 10.569, 5.5], [0.0, 14.127, 5.5], [0.0, 3.453, 5.5], [0.0, 7.011, 5.5], [0.0, 10.569, 5.5], [0.0, 0.923, 6.558], [0.0, 4.481, 6.558], [0.0, 8.039, 6.558], [0.0, 11.598, 6.558], [2.516, 0.923, 6.558], [2.516, 4.481, 6.558], [2.516, 8.039, 6.558], [2.516, 11.598, 6.558], [3.774, 1.745, 6.558], [3.774, 5.303, 6.558], [3.774, 8.861, 6.558], [3.774, 12.419, 6.558], [1.258, 1.745, 6.558], [1.258, 5.303, 6.558], [1.258, 8.861, 6.558], [1.258, 12.419, 6.558], [3.774, 2.672, 7.852], [3.774, 6.23, 7.852], [3.774, 9.788, 7.852], [3.774, 13.346, 7.852], [1.258, 2.672, 7.852], [1.258, 6.23, 7.852], [1.258, 9.788, 7.852], [1.258, 13.346, 7.852], [2.516, 14.229, 7.852], [2.516, 3.555, 7.852], [2.516, 7.113, 7.852], [2.516, 10.671, 7.852], [0.0, 14.229, 7.852], [0.0, 3.555, 7.852], [0.0, 7.113, 7.852], [0.0, 10.671, 7.852], [0.0, 0.89, 9.108], [0.0, 4.448, 9.108], [0.0, 8.006, 9.108], [0.0, 11.564, 9.108], [2.516, 0.89, 9.108], [2.516, 4.448, 9.108], [2.516, 8.006, 9.108], [2.516, 11.564, 9.108], [1.258, 1.779, 9.108], [1.258, 5.337, 9.108], [1.258, 8.895, 9.108], [1.258, 12.453, 9.108], [3.774, 1.779, 9.108], [3.774, 5.337, 9.108], [3.774, 8.895, 9.108], [3.774, 12.453, 9.108], [3.774, 2.672, 10.373], [3.772, 6.229, 10.367], [3.773, 9.784, 10.368], [3.775, 13.344, 10.368], [1.258, 2.668, 10.368], [1.259, 6.228, 10.368], [1.258, 9.788, 10.373], [1.256, 13.345, 10.367], [2.516, 14.23, 10.366], [2.515, 3.554, 10.371], [2.514, 7.116, 10.368], [2.516, 10.674, 10.368], [-0.002, 14.232, 10.368], [0.0, 3.558, 10.368], [0.0, 7.114, 10.366], [-0.001, 10.67, 10.371], [-0.001, 0.904, 11.64], [0.004, 4.462, 11.634], [0.001, 8.039, 11.65], [-0.006, 11.585, 11.658], [2.517, 0.923, 11.65], [2.51, 4.469, 11.658], [2.515, 8.021, 11.64], [2.52, 11.579, 11.634], [1.254, 1.766, 11.635], [1.258, 5.324, 11.638], [1.263, 8.875, 11.658], [1.256, 12.419, 11.648], [3.779, 1.758, 11.658], [3.772, 5.303, 11.648], [3.77, 8.882, 11.635], [3.773, 12.44, 11.638], [3.778, 2.767, 12.816], [3.778, 6.328, 12.749], [3.767, 9.822, 12.851], [3.769, 13.404, 12.851], [1.251, 2.706, 12.851], [1.253, 6.288, 12.851], [1.262, 9.883, 12.816], [1.262, 13.444, 12.749], [2.512, 14.127, 12.749], [2.514, 3.461, 12.809], [2.522, 7.052, 12.844], [2.526, 10.641, 12.848], [0.006, 14.168, 12.844], [0.01, 3.525, 12.848], [-0.004, 7.011, 12.749], [-0.002, 10.577, 12.809], [0.663, 1.312, 14.636], [3.127, 0.336, 16.087], [0.622, 4.902, 14.648], [3.201, 3.112, 15.229], [0.611, 7.453, 16.087], [3.18, 5.915, 16.113], [0.685, 10.228, 15.229], [3.179, 8.428, 14.636], [0.664, 13.031, 16.113], [3.138, 12.018, 14.648], [1.695, 3.835, 17.741], [4.295, 2.338, 18.09], [1.796, 6.6, 18.88], [4.32, 5.104, 18.92], [1.779, 9.454, 18.09], [4.289, 8.178, 18.888], [1.804, 12.22, 18.92], [4.211, 10.951, 17.741], [1.773, 1.061, 18.888], [4.312, 13.716, 18.88], [0.866, 2.333, 21.627], [3.382, 0.91, 21.627], [0.866, 5.18, 21.627], [3.382, 3.757, 21.627], [0.866, 8.026, 21.627], [3.382, 6.603, 21.627], [0.866, 10.873, 21.627], [3.382, 9.45, 21.627], [0.866, 13.719, 21.627], [3.382, 12.296, 21.627], [1.704, 3.757, 24.413], [4.22, 2.333, 24.413], [1.704, 6.603, 24.413], [4.22, 5.18, 24.413], [1.704, 9.45, 24.413], [4.22, 8.026, 24.413], [1.704, 12.296, 24.413], [4.22, 10.873, 24.413], [1.704, 0.91, 24.413], [4.22, 13.719, 24.413]]}, "structure_relaxed_by_DFT": {"cell_angstrom": [[5.032, 0.0, 0.0], [0.0, 14.232, 0.0], [0.0, 0.0, 29.913]], "elements": ["C", "C", "C", "C", "C", "C", "C", "C", "C", "C", "C", "C", "C", "C", "C", "C", "C", "C", "C", "C", "C", "C", "C", "C", "C", "C", "C", "C", "C", "C", "C", "C", "C", "C", "C", "C", "C", "C", "C", "C", "C", "C", "C", "C", "C", "C", "C", "C", "C", "C", "C", "C", "C", "C", "C", "C", "C", "C", "C", "C", "C", "C", "C", "C", "C", "C", "C", "C", "C", "C", "C", "C", "C", "C", "C", "C", "C", "C", "C", "C", "C", "C", "C", "C", "C", "C", "C", "C", "C", "C", "C", "C", "C", "C", "C", "C", "C", "C", "C", "C", "C", "C", "C", "C", "C", "C", "C", "C", "C", "C", "C", "C", "Cd", "Cd", "Cd", "Cd", "Cd", "Cd", "Cd", "Cd", "Cd", "Cd", "Cd", "Cd", "Cd", "Cd", "Cd", "Cd", "Cd", "Cd", "Cd", "Cd", "Cd", "Cd", "Cd", "Cd", "Cd", "Cd", "Cd", "Cd", "Cd", "Cd", "Cd", "Cd", "Cd", "Cd", "Cd", "Cd", "Cd", "Cd", "Cd", "Cd"], "positions_angstrom": [[3.774, 2.775, 5.503], [3.774, 6.333, 5.503], [3.774, 9.891, 5.503], [3.774, 13.449, 5.503], [1.258, 2.775, 5.503], [1.258, 6.333, 5.503], [1.258, 9.891, 5.503], [1.258, 13.449, 5.503], [2.516, 14.127, 5.5], [2.516, 3.453, 5.5], [2.516, 7.011, 5.5], [2.516, 10.569, 5.5], [0.0, 14.127, 5.5], [0.0, 3.453, 5.5], [0.0, 7.011, 5.5], [0.0, 10.569, 5.5], [0.0, 0.923, 6.558], [0.0, 4.481, 6.558], [0.0, 8.039, 6.558], [0.0, 11.598, 6.558], [2.516, 0.923, 6.558], [2.516, 4.481, 6.558], [2.516, 8.039, 6.558], [2.516, 11.598, 6.558], [3.774, 1.745, 6.558], [3.774, 5.303, 6.558], [3.774, 8.861, 6.558], [3.774, 12.419, 6.558], [1.258, 1.745, 6.558], [1.258, 5.303, 6.558], [1.258, 8.861, 6.558], [1.258, 12.419, 6.558], [3.774, 2.672, 7.852], [3.774, 6.23, 7.852], [3.774, 9.788, 7.852], [3.774, 13.346, 7.852], [1.258, 2.672, 7.852], [1.258, 6.23, 7.852], [1.258, 9.788, 7.852], [1.258, 13.346, 7.852], [2.516, 14.229, 7.852], [2.516, 3.555, 7.852], [2.516, 7.113, 7.852], [2.516, 10.671, 7.852], [0.0, 14.229, 7.852], [0.0, 3.555, 7.852], [0.0, 7.113, 7.852], [0.0, 10.671, 7.852], [0.0, 0.89, 9.108], [0.0, 4.448, 9.108], [0.0, 8.006, 9.108], [0.0, 11.564, 9.108], [2.516, 0.89, 9.108], [2.516, 4.448, 9.108], [2.516, 8.006, 9.108], [2.516, 11.564, 9.108], [1.258, 1.779, 9.108], [1.258, 5.337, 9.108], [1.258, 8.895, 9.108], [1.258, 12.453, 9.108], [3.774, 1.779, 9.108], [3.774, 5.337, 9.108], [3.774, 8.895, 9.108], [3.774, 12.453, 9.108], [3.775, 2.674, 10.373], [3.773, 6.229, 10.368], [3.773, 9.787, 10.364], [3.775, 13.345, 10.368], [1.257, 2.671, 10.364], [1.259, 6.229, 10.368], [1.259, 9.791, 10.373], [1.257, 13.346, 10.368], [2.517, 14.23, 10.369], [2.515, 3.552, 10.372], [2.515, 7.114, 10.368], [2.517, 10.672, 10.364], [-0.001, 14.23, 10.368], [0.001, 3.556, 10.364], [0.001, 7.114, 10.369], [-0.001, 10.668, 10.372], [-0.0, 0.912, 11.633], [0.007, 4.451, 11.626], [-0.0, 8.049, 11.651], [-0.005, 11.572, 11.657], [2.515, 0.933, 11.651], [2.511, 4.456, 11.657], [2.516, 8.028, 11.633], [2.523, 11.567, 11.626], [1.25, 1.776, 11.628], [1.258, 5.314, 11.632], [1.263, 8.887, 11.657], [1.258, 12.41, 11.65], [3.779, 1.771, 11.657], [3.774, 5.294, 11.65], [3.766, 8.892, 11.628], [3.774, 12.43, 11.632], [3.775, 2.761, 12.825], [3.776, 6.314, 12.746], [3.762, 9.813, 12.841], [3.764, 13.409, 12.804], [1.247, 2.697, 12.841], [1.249, 6.293, 12.804], [1.259, 9.877, 12.825], [1.26, 13.431, 12.746], [2.513, 14.145, 12.746], [2.513, 3.464, 12.818], [2.524, 7.046, 12.803], [2.526, 10.651, 12.841], [0.008, 14.162, 12.803], [0.01, 3.534, 12.841], [-0.003, 7.028, 12.746], [-0.003, 10.58, 12.818], [0.648, 1.307, 14.618], [3.113, 0.358, 15.99], [0.567, 4.927, 14.619], [3.132, 3.112, 15.151], [0.597, 7.474, 15.99], [3.145, 5.873, 16.028], [0.616, 10.228, 15.151], [3.164, 8.423, 14.618], [0.629, 12.989, 16.028], [3.083, 12.043, 14.619], [1.766, 3.831, 17.807], [4.33, 2.328, 17.917], [1.784, 6.615, 18.774], [4.314, 5.082, 18.846], [1.814, 9.444, 17.917], [4.296, 8.16, 18.799], [1.798, 12.198, 18.846], [4.281, 10.947, 17.807], [1.78, 1.044, 18.799], [4.3, 13.731, 18.774], [0.881, 2.344, 21.5], [3.396, 0.92, 21.5], [0.881, 5.19, 21.5], [3.396, 3.767, 21.5], [0.881, 8.036, 21.5], [3.396, 6.613, 21.5], [0.881, 10.883, 21.5], [3.396, 9.46, 21.5], [0.881, 13.729, 21.5], [3.396, 12.306, 21.5], [1.719, 3.767, 24.285], [4.235, 2.344, 24.285], [1.719, 6.613, 24.285], [4.235, 5.19, 24.285], [1.719, 9.46, 24.285], [4.235, 8.036, 24.285], [1.719, 12.306, 24.285], [4.235, 10.883, 24.285], [1.719, 0.92, 24.285], [4.235, 13.729, 24.285]]}, "work_of_adhesion_is_capped": "The calculated work to part is larger than the metal's own work of cohesion, so the work of adhesion is the latter. The work to part is the interface's, and a margin of under about 0.1 J/m² doesn't settle which would break first.", "notes_on_the_results": {"warnings": ["In every placing that PET-MAD tried, some atom left its layer, so this interface is not abrupt."]}, "run_times": ["search of a film's placings with PET-MAD (152 atoms): 207 s on 16 vCPUs (AMD EPYC).", "r²SCAN+rVV10 relaxation of a slab, 5 runs (40 to 152 atoms): 52 to 676 s each on 16 vCPUs (Intel Xeon).", "r²SCAN+rVV10 levels of a slab (152 atoms): 100 s on 16 vCPUs (Intel Xeon)."]}